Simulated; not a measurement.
{"title": "A matched pair for the selective deposition of HfO₂: Hf(NMe₂)₄, with Hthd as the inhibitor, on Ru(0001) and on HfO₂", "precursor": "Hf(NMe₂)₄ [tetrakis(dimethylamido)hafnium]", "inhibitor": "Hthd [2,2,6,6-tetramethyl-3,5-heptanedione (enol)]", "co-reactant": "H₂O [water]", "series": ["Selective deposition: Hf(NMe₂)₄ [tetrakis(dimethylamido)hafnium], after each inhibitor, on two surfaces. The first is bare Ru(0001), and the second is amorphous HfO₂ with 6.7 OH per nm²"], "method": "Plane-wave PAW DFT, on periodic slabs. Learned potentials quenched any glass and proposed the poses and paths, and r²SCAN+rVV10 refined the lowest, so it gives the structures, bond lengths and charges. The other functionals' energies are single points on those structures, with hybrids only where the slab has a gap. A lower pose or path may exist, and only a few sorts of first reaction were searched. On a layer those were up to three sorts at what is left of the surface, and one attack on the inhibitor.", "known_errors": "Such calculations failed our test of whether they predict a measured selectivity. A kinetic rule, which we fixed beforehand, turned their energies into a call of growth on one surface, on the other, or with no selectivity. It was right for 22 of 50 published cases (44%), where always saying “no selectivity” is right for 25. Of the 25 selective cases it got 6 and had 3 backwards, and it called 9 of the other 25 selective. Where all the functionals agreed it was right for 19 of 38. On 24 further cases it got 11, as does that same guess. This tests the slabs, the energies and that rule together, and says nothing of any one energy's accuracy. The simpler comparisons of rates that are given here weren't tested themselves, and neither they nor the methods' agreement should be read as a forecast of whether or where a film grows. Each surface is one small, ideal patch, which is taken to stay as it is. A rate is that of the most reactive site that was found, however scarce, so a face with few such sites can seem as reactive as one with many. Steps, grain boundaries, dirt, later reactions, the precursor's decomposition in the gas and the growth of nuclei are left out, so a ratio of first steps' rates isn't a film's selectivity. This method's transition states missed our check against measurements: r²SCAN+rVV10 put 18 of 19, mostly of small molecules on silicon and metals, lower against the gas than experiments do, and was off by 0.38 eV on average (76% of their mean size, or 3.7 decades in a rate at 250 °C), and rev-vdW-DF2 by 0.30 eV (59%). A second check judged r²SCAN+rVV10's mean errors by pass marks that we fixed beforehand. Its measurements are mostly of small molecules, and its desorptions mostly of weakly bound ones, near 200 K. The 55 free-energy barriers to desorption from metals were 22% off, mostly too high, which passes, but is no better than guessing one value for all (rev-vdW-DF2 was 30% off, mostly too low, and misses). Without Au and Ag r²SCAN+rVV10's error is 32%, which would miss. The 31 on bare oxides and graphite were 18% off, which passes (rev-vdW-DF2 was 29% off, and misses). The 20 prefactors of desorption were 1.5 decades off, mostly too high, which only just passes, but is no better than guessing one value for all. The 16 free-energy barriers to a first reaction on metals were 26% off, mostly too low, which misses (rev-vdW-DF2 was 26% off, mostly too low, and misses). The 14 free-energy barriers to a layer's decomposition on metals were 51% off, mostly too high, which misses, and is no better than guessing one value for all (rev-vdW-DF2 was 50% off, and misses). The worst was four times too high, in a perfect layer that left its fragments no free site, and 3 more layers gave no value. The 10 chances that a precursor reacts at a collision were 4.2 decades off, too high in 8, which misses, and is no better than guessing one value for all (rev-vdW-DF2 was 4.0 decades off, too high in 8, and misses). About half of those references are our estimates from the dose that saturates a face, whereas the calculation is for its best site. The 12 chances that H₂ or CH₄ reacts at a collision with a metal were 1.6 decades off, too high in 12, which passes (rev-vdW-DF2 was 1.0 decades off, too high in 10, and passes). The 43 full layers' densities were 27% off, which misses. On metals the outcome was right for 42 of 43 molecules that react on heating, and 18 of 27 that leave whole, which misses. Another 5 of its slowest cases hadn't ended. No rate was checked for a precursor of Mo, Ru or Hf, on a native oxide, or for any precursor on a layer.", "definitions": "Energies are electronic ones, in eV, with no zero-point term. A binding energy, a top and a reaction energy count from the surface and the molecule apart, and are negative where they lie lower. A reaction's top is its highest saddle, or what stands in for one, and its products may lie higher still. Its barrier is that top above the whole molecule's bound state, as it's given. No barrier was searched between that state and the gas or a path's start, so the desorption barrier is taken as the binding's size. A reaction's values are those of the site where its path was followed, and its product may lie lower at another. A table of the fastest reaction's rates takes each method's own fastest at each temperature. But on a layer each reaction's way in from the gas was followed too, and gives the top where it's the harder step. A layer's loss counts from the intact layer, with any co-reactant apart. It's that of one of the better-held molecules, so a weaker one may go sooner, and the last ones later. A method that has no value for it is given r²SCAN+rVV10's in the fates. Those and the uptakes are a freshly dosed layer's, before any co-reactant. A star marks what is bound to the surface, and ·H a molecule or ligand that has taken up a hydrogen.", "rates": {"about": "Rates are by transition-state theory, from each named method's energies on r²SCAN+rVV10's structures, with a value for each temperature. The spread is the range of the methods' logarithms. rev-vdW-DF2 and optB88-vdW are close kin, so their agreement shows little. Gases are ideal, with their translation, rigid rotation, symmetry number and spin. Calculated vibrations are r²SCAN+rVV10's harmonic ones, of the whole molecule and of the surface's light atoms that it engages. A small imaginary one counts as real, and any under 50 cm⁻¹ is raised to that. Estimated vibrations come from a rule of ours, which turns a gas's rigid motions into soft vibrations and is fitted to calculated ones, so their prefactors are only typical ones. On 919 calculated states, most of them outside that fit, it misses the free energy's thermal part by 12% on average (about 13-fold in a rate at 280 °C), and by far more with bulky ligands, so it's shifted to match a like calculated state where there is one. For a bulky precursor that is bonded or reacting on an insulator's layer, that shift instead comes from fits of ours to how tightly its structure is held, made on about 4,000 calculated states. With each face left out in turn, they miss those states' thermal part by 5% on average (about threefold in a rate at 250 °C). They're less sure in the most crowded states, and at a top that is no saddle. On a conductor's layer the same fits are used, and are less sure, since they were made on insulators. They're corrected there by half of their mean miss on the clean face, for that precursor or else for others. Every site is taken to cover 0.2 nm², to match the calculated one, to ignore its neighbours and to trap each molecule that strikes it while it's empty. Desorption follows from that by detailed balance. “At once” marks a constant over kT/h, about 10¹³ s⁻¹, where this theory fails and no spread is given. A reaction's rate is how fast an unreacted site is converted for good, if that were its only reaction. A product can fall back until its by-product leaves, or until a further step uses it up, which is assumed to take a second. Only the time that a site spends unreacted is counted, unless a reaction's note says otherwise, so a rate can exceed that step's. A layer's group that leaves as a molecule counts as lost only once it's in the gas. An H atom that splits off an arriving molecule on a metal is assumed not to return. The rate includes the wait for a molecule, so it can't exceed the collisions, and methods that all reach that limit may still differ on the barrier. Tunnelling, other conformers and a weakly bound molecule's free gliding are left out, so the spread isn't the whole error. These are single steps on an ideal face, and not rates of growth.", "celsius": [150, 250, 350], "pressures_Pa": {"precursor": 10, "inhibitor": 100, "co-reactant": 100}}, "surfaces": {"Ru(0001)": {"is": "bare Ru(0001)", "work_function_eV": {"r²SCAN+rVV10": 5.15}}, "HfO₂": {"is": "amorphous HfO₂ with 6.7 OH per nm²", "note": "This is one patch of 1.2 nm² of one glass, whose sites differ from each other and from other patches'.", "slab's_band_edges_from_the_vacuum_eV": {"r²SCAN+rVV10": {"highest_filled": -5.69, "lowest_empty": -1.4}, "HSE06-D3(BJ)": {"highest_filled": -6.39, "lowest_empty": -1.07}}}}, "precursor_on_the_clean_surfaces": {"Ru(0001)": {"cell": "1.01 nm², 64 atoms before the gas, 3×3 k-points and 510 eV", "doubts": ["Some of these results are doubtful; see the notes after them."], "whole_molecule": {"held_by": "3 bonds between its Hf and the face's Ru and 3 bonds between its N and the face's Ru", "shortest_distances_Å": {"its Hf to the face's Ru": 2.85, "its N to the face's Ru": 2.22}, "its_most_stretched_bond": "Hf–N, by 5%", "bader_charge_of_the_bound_molecule_e": 0.01, "binding_energy_eV": {"r²SCAN+rVV10": -4.0, "rev-vdW-DF2": -3.24, "optB88-vdW": -3.21, "spread": "0.79 eV (20%)"}, "vibrations": "calculated", "desorption": {"log10_rate_constant_per_second": {"r²SCAN+rVV10": [-23.9, -14.8, -8.6], "rev-vdW-DF2": [-14.8, -7.4, -2.5], "optB88-vdW": [-14.5, -7.2, -2.3], "spread": [9.4, 7.6, 6.3]}}}, "fastest_reaction_by_r²SCAN+rVV10_at_250_C": {"equation": "Hf(NMe₂)₄ → C₈H₂₃HfN₄* + H*, by C–H scission", "doubts": ["Some of these results are doubtful; see the notes after them."], "sort": "scission of one of its C–H bonds", "lengths_at_its_top_Å": {"C–H, parting": 1.52}, "bader_charge_of_the_gas's_atoms_at_its_end_e": -0.48, "reaction_energy_eV": {"r²SCAN+rVV10": -4.51, "rev-vdW-DF2": -3.7, "optB88-vdW": -3.55, "spread": "0.96 eV (21%)"}, "vibrations": "calculated", "notes_on_the_results": {"doubts": ["On its path the molecule comes near its periodic image, so the values include that contact."]}}, "other_reactions": [{"equation": "Hf(NMe₂)₄ → Hf(NMe₂)₃* + NMe₂*", "doubts": ["Some of these results are doubtful; see the notes after them."], "r²SCAN+rVV10": {"reaction_energy_eV": -3.94}, "notes_on_the_results": {"doubts": ["At 250 °C its product mostly falls back.", "On its path the molecule comes near its periodic image, so the values include that contact."]}}], "notes_on_the_results": {"doubts": ["The bound molecule comes within 2.8 Å of its periodic image, so its energy includes that contact."]}}, "HfO₂": {"cell": "1.19 nm², 105 atoms before the gas, 1×1 k-points and 540 eV", "doubts": ["Some of these results are doubtful; see the notes after them."], "whole_molecule": {"held_by": "1 bond between its Hf and the face's O, 1 bond between its N and the face's Hf and 1 hydrogen bond between its N and the face's H", "shortest_distances_Å": {"its Hf to the face's O": 2.13, "its N to the face's Hf": 2.33, "its N to the face's H": 1.88}, "its_most_stretched_bond": "Hf–N, by 11%", "bader_charge_of_the_bound_molecule_e": 0.07, "binding_energy_eV": {"r²SCAN+rVV10": -2.19, "rev-vdW-DF2": -1.83, "optB88-vdW": -2.14, "HSE06-D3(BJ)": -2.18, "ωB97M-V": -2.24, "spread": "0.41 eV (19%)"}, "vibrations": "calculated", "desorption": {"log10_rate_constant_per_second": {"r²SCAN+rVV10": [-2.5, 2.2, 5.5], "rev-vdW-DF2": [1.7, 5.7, 8.3], "optB88-vdW": [-1.9, 2.7, 5.9], "HSE06-D3(BJ)": [-2.4, 2.3, 5.5], "ωB97M-V": [1.7, 5.0]}}}, "fastest_reaction_by_r²SCAN+rVV10_at_250_C": {"equation": "O–H* + Hf(NMe₂)₄ → O–Hf(NMe₂)₃* + HNMe₂", "doubts": ["Some of these results are doubtful; see the notes after them."], "sort": "exchange of its NMe₂ with the face's O–H", "lengths_at_its_top_Å": {"O–H, parting": 1.1, "H–N, forming": 1.5, "Hf–O, forming": 2.56}, "desorption_barrier_of_the_by_product_eV": {"r²SCAN+rVV10": 1.08, "rev-vdW-DF2": 0.94, "optB88-vdW": 1.08, "HSE06-D3(BJ)": 0.92, "ωB97M-V": 1.17, "spread": "0.25 eV (23%)"}, "vibrations": "calculated and estimated", "notes_on_the_results": {"doubts": ["Another proposed path, which might be lower, came to nothing in DFT."]}}, "other_reactions": [{"equation": "Hf(NMe₂)₄ → HfC₈H₂₄N₄(H)*, with what it took from the face in brackets", "no_result": "DFT followed it, but its top, its product or its rate was unsound, so its values are left out. As calculated it wasn't clearly faster than those that are given, though it might be."}, {"equation": "Hf(NMe₂)₄ → Hf(NMe₂)₃* + NMe₂*", "no_result": "DFT followed it, but its top, its product or its rate was unsound, so its values are left out. As calculated it wasn't clearly faster than those that are given, though it might be."}], "notes_on_the_results": {"doubts": ["The face has rearranged under the bound molecule, in that 1 of its Hf–O bonds parted. The binding includes that, and no barrier to it was searched for."]}}}, "inhibitor_on_the_clean_surfaces": {"Ru(0001)": {"cell": "1.57 nm², 100 atoms before the gas, 3×3 k-points and 540 eV", "whole_molecule": {"held_by": "3 bonds between its C and the face's Ru and 2 bonds between its O and the face's Ru", "shortest_distances_Å": {"its C to the face's Ru": 2.15, "its O to the face's Ru": 2.03}, "its_most_stretched_bond": "C–O, by 11%", "bader_charge_of_the_bound_molecule_e": -0.77, "binding_energy_eV": {"r²SCAN+rVV10": -2.46, "rev-vdW-DF2": -1.9, "optB88-vdW": -1.85, "spread": "0.61 eV (25%)"}, "vibrations": "calculated", "desorption": {"log10_prefactor_per_second_at_250_C": 20.3, "log10_rate_constant_per_second": {"r²SCAN+rVV10": [-10.0, -4.2, -0.3], "rev-vdW-DF2": [-3.3, 1.2, 4.3], "optB88-vdW": [-2.8, 1.7, 4.7], "spread": [7.2, 5.9, 5.0]}}}, "fastest_reaction_by_r²SCAN+rVV10_at_250_C": {"equation": "Hthd → C₁₁H₁₉O₂* + H*, by C–H scission", "doubts": ["Some of these results are doubtful; see the notes after them."], "sort": "scission of one of its C–H bonds", "lengths_at_its_top_Å": {"C–H, parting": 1.57}, "bader_charge_of_the_gas's_atoms_at_its_end_e": -1.23, "reaction_energy_eV": {"r²SCAN+rVV10": -2.59, "rev-vdW-DF2": -2.04, "optB88-vdW": -1.93, "spread": "0.66 eV (25%)"}, "vibrations": "calculated", "log10_prefactor_per_second_at_250_C": 13.1, "notes_on_the_results": {"doubts": ["By r²SCAN+rVV10 at 250 °C its H could return within a second, so its rate holds only if that H is carried off.", "Its reaction energy is that of a lower form of the product, to which no way was calculated."]}}, "other_reactions": [{"equation": "Hthd → thd* + H*, by O–H scission", "doubts": ["Some of these results are doubtful; see the notes after them."], "r²SCAN+rVV10": {"reaction_energy_eV": -3.04}, "notes_on_the_results": {"doubts": ["Its reaction energy is that of a lower form of the product, to which no way was calculated."]}}]}, "HfO₂": {"cell": "2.39 nm², 210 atoms before the gas, 1×1 k-points and 540 eV", "whole_molecule": {"held_by": "1 bond between its O and the face's Hf and 1 hydrogen bond between its H and the face's O", "shortest_distances_Å": {"its O to the face's Hf": 2.22, "its H to the face's O": 1.38}, "its_most_stretched_bond": "O–H, by 5%", "bader_charge_of_the_bound_molecule_e": -0.03, "binding_energy_eV": {"r²SCAN+rVV10": -1.7, "rev-vdW-DF2": -1.34, "optB88-vdW": -1.72, "HSE06-D3(BJ)": -1.77, "ωB97M-V": -1.76, "spread": "0.43 eV (25%)"}, "vibrations": "calculated", "desorption": {"log10_prefactor_per_second_at_250_C": 18.9, "log10_rate_constant_per_second": {"r²SCAN+rVV10": [-0.6, 5.7], "rev-vdW-DF2": [3.7, 6.6, 8.6], "optB88-vdW": [-0.8, 3.0, 5.5], "HSE06-D3(BJ)": [-1.4, 2.5], "ωB97M-V": [-1.2, 2.6]}}}, "fastest_reaction_by_r²SCAN+rVV10_at_250_C": {"equation": "OH* + Hthd → thd* + H₂O", "doubts": ["Some of these results are doubtful; see the notes after them."], "sort": "condensation of its O–H with the face's O–H group", "desorption_barrier_of_the_by_product_eV": {"r²SCAN+rVV10": 0.92, "rev-vdW-DF2": 0.86, "optB88-vdW": 0.91, "HSE06-D3(BJ)": 0.88, "ωB97M-V": 0.88, "spread": "0.06 eV (7%)"}, "vibrations": "calculated and estimated", "notes_on_the_results": {"doubts": ["No barrier was found on the path to its product, so its rate is an upper limit."]}}, "other_reactions": [{"equation": "Hthd → thd* + H*, by O–H scission", "doubts": ["Some of these results are doubtful; see the notes after them."], "r²SCAN+rVV10": {"reaction_energy_eV": -1.81}, "notes_on_the_results": {"doubts": ["At 250 °C its product mostly falls back.", "Another proposed path, which might be lower, came to nothing in DFT.", "Its top has no imaginary vibration among the atoms that were moved, so it's very flat, or needs more of the face to move."]}}]}}, "inhibitor_layers": {"Ru(0001)": {"form": "a layer of C₁₁H₁₉O₂ from Hthd, held by C–Ru and O–Ru bonds (Hthd → C₁₁H₁₉O₂* + ½ H₂)", "molecules_in_the_cell": 3, "molecules_per_nm2": 1.9, "height_Å": 5.8, "bonds_to_the_face": {"O–Ru": {"for_each_molecule": 2.0, "mean_Å": 2.11}, "C–Ru": {"for_each_molecule": 2.0, "mean_Å": 2.19}}, "share_of_the_face_hidden_from_above": 0.95, "widest_opening_from_above_Å": 2.0, "widest_opening_with_one_missing_Å": 4.9, "energy_of_adding_the_first_eV": {"r²SCAN+rVV10": -2.43, "rev-vdW-DF2": -1.93, "optB88-vdW": -1.91, "spread": "0.52 eV (21%)"}, "loss_by_H₂O": {"equation": "C₁₁H₁₉O₂* + H₂O → Hthd + OH*", "doubts": ["Some of these results are doubtful; see the notes after them."], "note": "In r²SCAN+rVV10 its top is crossed far faster than this, and the rate is set by the escape of what leaves.", "reaction_energy_with_the_by_product_adsorbed_eV": {"r²SCAN+rVV10": -0.9, "rev-vdW-DF2": -0.72, "optB88-vdW": -0.74, "spread": "0.18 eV (20%)"}, "reaction_energy_with_the_by_product_in_the_gas_eV": {"r²SCAN+rVV10": 0.75, "rev-vdW-DF2": 0.34, "optB88-vdW": 0.5, "spread": "0.41 eV (55%)"}, "vibrations": "calculated", "log10_rate_per_molecule_per_second": {"r²SCAN+rVV10": [-3.6, 1.2, 3.5], "rev-vdW-DF2": [3.5, 5.6, 5.6], "optB88-vdW": [1.2, 4.5, 5.3], "spread": [7.1, 4.4, 2.1]}, "notes_on_the_results": {"doubts": ["The layer is crowded, in that its weakest molecule gains 1.6 eV less than a lone one in r²SCAN+rVV10. Any one molecule's loss can relieve that, so a fast loss may only thin the layer."]}}}, "HfO₂": {"form": "a layer of C₁₁H₁₉O₂ from Hthd, held by O–Hf bonds, in place of some of the face's OH (Hthd + OH* → C₁₁H₁₉O₂* + H₂O)", "molecules_in_the_cell": 2, "molecules_per_nm2": 1.7, "height_Å": 4.7, "bonds_to_the_face": {"O–Hf": {"for_each_molecule": 2.0, "mean_Å": 2.19}}, "hydrogen_bonds": {"the face's O–H to its O": {"for_each_molecule": 1.0, "mean_Å": 2.18}}, "share_of_the_face_hidden_from_above": 0.89, "widest_opening_from_above_Å": 1.5, "face's_protons_left_in_the_cell": {"O–H": 6}, "energy_of_adding_the_first_eV": {"r²SCAN+rVV10": -0.89, "rev-vdW-DF2": -0.72, "optB88-vdW": -0.99, "HSE06-D3(BJ)": -0.93, "ωB97M-V": -1.01, "spread": "0.29 eV (33%)"}, "loss_by_heat": {"equation": "C₁₁H₁₉O₂* + H* → Hthd", "reaction_energy_with_the_by_product_in_the_gas_eV": {"r²SCAN+rVV10": 2.06, "rev-vdW-DF2": 1.81, "optB88-vdW": 2.26, "HSE06-D3(BJ)": 1.99, "ωB97M-V": 2.22, "spread": "0.45 eV (22%)"}, "vibrations": "calculated", "log10_rate_per_molecule_per_second": {"r²SCAN+rVV10": [-4.2, 0.2, 2.9], "rev-vdW-DF2": [-1.4, 1.8, 3.6], "optB88-vdW": [-6.6, -1.7, 1.6], "HSE06-D3(BJ)": [-3.4, 0.5, 2.6], "ωB97M-V": [-6.1, -1.3, 1.9], "spread": [3.5, 2.0]}}, "loss_by_H₂O": {"equation": "C₁₁H₁₉O₂* + H₂O → Hthd + OH*", "doubts": ["Some of these results are doubtful; see the notes after them."], "reaction_energy_with_the_by_product_in_the_gas_eV": {"r²SCAN+rVV10": 1.14, "rev-vdW-DF2": 0.99, "optB88-vdW": 1.38, "HSE06-D3(BJ)": 1.14, "ωB97M-V": 1.37, "spread": "0.39 eV (34%)"}, "vibrations": "calculated", "log10_rate_per_molecule_per_second": {"rev-vdW-DF2": [-9.2, -6.9, -5.5], "optB88-vdW": [-9.5, -6.3, -5.0], "HSE06-D3(BJ)": [-10.2, -7.7, -6.2], "ωB97M-V": [-9.7, -6.0, -4.6]}, "notes_on_the_results": {"doubts": ["On its path the molecule comes near its periodic image, so the values include that contact."]}}}}, "precursor_on_a_full_layer": {"Ru(0001)": {"cell": "1.57 nm², with 196 atoms in the slab and its layer, 2×2 k-points and a cutoff of 540 eV", "whole_molecule": {"held_by": "no bond or hydrogen bond, going by distances", "shortest_distances_Å": {"its Hf to an inhibitor's H": 3.16}, "height_of_its_Hf_above_the_undisturbed_layer's_highest_heavy_atom_Å": 3.3, "bader_charge_of_the_bound_molecule_e": 0.01, "binding_energy_eV": {"r²SCAN+rVV10": -0.68, "rev-vdW-DF2": -0.56, "optB88-vdW": -0.87, "spread": "0.31 eV (46%)"}, "vibrations": "estimated", "desorption": {"log10_rate_constant_per_second": {"r²SCAN+rVV10": [12.3, "at once", "at once"], "rev-vdW-DF2": ["at once", "at once", "at once"], "optB88-vdW": [10.0, 11.8, 12.9]}}}, "fastest_reaction_by_r²SCAN+rVV10_at_250_C": {"equation": "Hf(NMe₂)₄ → C₈H₂₃HfN₄* + H*, by C–H scission", "doubts": ["Some of these results are doubtful; see the notes after them."], "sort": "scission of one of its C–H bonds", "lengths_at_its_top_Å": {"C–H, parting": 1.74}, "reaction_energy_eV": {"r²SCAN+rVV10": 0.42, "rev-vdW-DF2": 0.59, "optB88-vdW": 0.29, "spread": "0.30 eV (71%)"}, "vibrations": "estimated", "log10_prefactor_per_second_at_250_C": 10.1, "notes_on_the_results": {"doubts": ["By r²SCAN+rVV10 at 250 °C its H could return within a second, so its rate holds only if that H is carried off.", "Its product has a HfC₈H₂₃N₄ with no bond to the face or the layer. Whether that would stay wasn't calculated."]}}}, "HfO₂": {"note": "These take the layer as given, though r²SCAN+rVV10 doesn't show it to stay at 250 or 350 °C.", "cell": "1.19 nm², with 165 atoms in the slab and its layer, 1×1 k-points and a cutoff of 540 eV", "not_searched": ["The clean face's reaction Hf(NMe₂)₄ → Hf(NMe₂)₃* + NMe₂* wasn't searched here.", "The products of an attack at the O that anchors the inhibitor, with a ligand going to the face's Hf didn't keep their bonds as DFT relaxed them."], "whole_molecule": {"held_by": "no bond or hydrogen bond, going by distances", "shortest_distances_Å": {"its H to an inhibitor's H": 2.28}, "height_of_its_Hf_above_the_undisturbed_layer's_highest_heavy_atom_Å": 1.3, "bader_charge_of_the_bound_molecule_e": 0.01, "binding_energy_eV": {"r²SCAN+rVV10": -0.65, "rev-vdW-DF2": -0.57, "optB88-vdW": -0.92, "HSE06-D3(BJ)": -0.7, "ωB97M-V": -0.76, "spread": "0.35 eV (54%)"}, "vibrations": "estimated", "desorption": {"log10_rate_constant_per_second": {"r²SCAN+rVV10": [12.6, "at once", "at once"], "rev-vdW-DF2": ["at once", "at once", "at once"], "optB88-vdW": [9.5, 11.4, 12.6], "HSE06-D3(BJ)": [12.1, "at once", "at once"], "ωB97M-V": [11.4, 12.9, "at once"]}}}, "fastest_reaction_by_r²SCAN+rVV10_at_250_C": {"equation": "Hf(NMe₂)₄ → HfC₈H₂₄N₄(H)*, with what it took from the face in brackets", "doubts": ["Some of these results are doubtful; see the notes after them."], "sort": "a reaction in which the face's O–H bond parts", "lengths_at_its_top_Å": {"O–H, parting": 1.29, "N–H, forming": 1.25}, "reaction_energy_eV": {"r²SCAN+rVV10": -0.58, "rev-vdW-DF2": -0.36, "optB88-vdW": -0.85, "HSE06-D3(BJ)": -0.52, "ωB97M-V": -0.72, "spread": "0.49 eV (84%)"}, "vibrations": "calculated and estimated", "log10_prefactor_per_second_at_250_C": 10.0, "notes_on_the_results": {"doubts": ["Other bonds changed too, or an inhibitor was pushed up, and the energies include that."]}}, "other_reactions": [{"equation": "O–H* + Hf(NMe₂)₄ → O–Hf(NMe₂)₃* + HNMe₂", "doubts": ["Some of these results are doubtful; see the notes after them."], "r²SCAN+rVV10": {"reaction_energy_with_the_by_product_in_the_gas_eV": 0.31}, "notes_on_the_results": {"doubts": ["Its saddle wasn't followed down to the reactants and the products.", "The search drew one of the face's own O atoms 2.2 Å up, and the energies include that. No barrier to that was calculated.", "The search drew one of the face's own O atoms 2.3 Å up in the products, and the energies include that. No barrier to that was calculated.", "Other bonds changed too, or an inhibitor was pushed up, and the energies include that."]}}]}}, "precursor_on_a_layer_with_one_molecule_missing": {"Ru(0001)": {"cell": "1.57 nm², with 164 atoms in the slab and its layer, 2×2 k-points and a cutoff of 540 eV", "not_searched": ["No further reaction was searched, since in the learned potential the precursor reacts freely with the face itself."], "whole_molecule": {"held_by": "no bond or hydrogen bond, going by distances", "shortest_distances_Å": {"its H to the face's Ru": 2.01}, "height_of_its_Hf_above_the_undisturbed_layer's_highest_heavy_atom_Å": 0.3, "bader_charge_of_the_bound_molecule_e": 0.06, "binding_energy_eV": {"r²SCAN+rVV10": -1.18, "rev-vdW-DF2": -0.92, "optB88-vdW": -1.38, "spread": "0.46 eV (39%)"}, "vibrations": "estimated", "desorption": {"log10_prefactor_per_second_at_250_C": 20.2, "log10_rate_constant_per_second": {"r²SCAN+rVV10": [5.6, 8.4, 10.3], "rev-vdW-DF2": [8.8, 11.0, 12.4], "optB88-vdW": [6.5, 8.7]}}}, "fastest_reaction_by_r²SCAN+rVV10_at_250_C": {"equation": "Hf(NMe₂)₄ → C₈H₂₃HfN₄* + H*, by C–H scission", "doubts": ["Some of these results are doubtful; see the notes after them."], "sort": "scission of one of its C–H bonds", "lengths_at_its_top_Å": {"C–H, parting": 1.6}, "vibrations": "estimated", "log10_prefactor_per_second_at_250_C": 13.0, "notes_on_the_results": {"doubts": ["By r²SCAN+rVV10 at 250 °C its H could return within a second, so its rate holds only if that H is carried off.", "The search took the layer to a lower form. Relaxed alone in r²SCAN+rVV10, it lies 0.16 eV lower for the products on the surface, and that energy counts from it. No barrier to the layer's change was calculated."]}}}}, "comparison": {"about": "These are calculated steps on ideal slabs, and no forecast of whether or where a film grows, even where the methods agree. A rule that we built on such steps called 22 of 50 published cases of selective deposition rightly (44%), where always saying “no selectivity” gets 25. What follows comes from the same states as the rates above. The precursor's uptake is how often an empty site gains it for at least a second. Where the bound molecule stays that long, every collision is assumed to count, less any that a calculated saddle before that state turns back. Otherwise it's the collisions times the chance of its likeliest reaction that leaves its central atom there. It has a range where a product can fall back or carry that atom off, or where the whole molecule, if it ignored its neighbours, would fill most sites but leaves within a second, as the further step that uses that state up takes a second or no time. Where r²SCAN+rVV10 has a by-product leave within that second, its calculated exit is the further step, and gives no range. By our own criterion the inhibitor stays where a lone molecule takes the layer's form within 100 s at 100 Pa, and then can't return to the gas within a second. A form that loses an H to a metal, or an acidic one to a bare metallic nitride's N or a metal's adsorbed O (whose hop to the metal is assumed), stays instead unless it's over 0.2 eV uphill in free energy, with that H adsorbed or gone as H₂ at 0.1 Pa, and always where we lack the H's energy. The layer is then taken to be complete, unless heat removes one of its molecules, or takes one over the top of a scission on a metal (other than a β hydrogen's), within a second, which may only thin it, and the precursor then has no rate. Nor has it where a form that wouldn't last crosses such a top, or loses one of two fragments other than H, sooner than it returns to the gas. Otherwise, where no form stays the surface is taken to be clean, though a few molecules may still break there, and where only another form does, whose layer wasn't calculated, the precursor has no rate. A layer is full by our own cut-off on what a further molecule gains, and a missing molecule's site is as it was before the inhibitor came. Further bonds, cross-links and reactions of a molecule's leftover ligands are left out, and only a few sorts of loss were searched. A form that has given off a by-product is assumed not to return, though on a hydroxylated oxide it might, by taking a neighbouring OH's proton.", "the_inhibitor's_fate": {"Ru(0001)": {"note": "These leave out its decomposition, which has no calculated rate.", "r²SCAN+rVV10": ["stays unless it decomposes", "stays but may not fill its layer", "stays but may not fill its layer"], "rev-vdW-DF2": ["stays but may not fill its layer", "stays but may not fill its layer", "stays but may not fill its layer"], "optB88-vdW": ["stays unless it decomposes", "stays but may not fill its layer", "stays but may not fill its layer"]}, "HfO₂": {"r²SCAN+rVV10": ["stays", "thins or decomposes", "thins or decomposes"], "rev-vdW-DF2": ["stays", "thins or decomposes", "thins or decomposes"], "optB88-vdW": ["stays", "stays", "thins or decomposes"], "HSE06-D3(BJ)": ["stays", "thins or decomposes", "thins or decomposes"], "ωB97M-V": ["stays", "stays", "thins or decomposes"]}}, "log10_of_the_precursor's_uptake_on_Ru(0001)_over_that_on_HfO₂": {"without the inhibitor": {"r²SCAN+rVV10": [0.0, 0.0, 0.0], "rev-vdW-DF2": [0.0, 0.0, 0.2], "optB88-vdW": [0.0, 0.0, 0.0], "spread": [0.0, 0.0, 0.2]}}, "at_250_C": {"the inhibitor": "By r²SCAN+rVV10, on Ru(0001) the inhibitor stays but may not fill its layer, and on HfO₂ it thins or decomposes. On Ru(0001) H₂O removes a better-held molecule of the layer in about 10^-1 s (C₁₁H₁₉O₂* + H₂O → Hthd + OH*, +0.7 eV), which may only thin it, as it's crowded. What that leaves can differ from the calculated gap. On Ru(0001) the full layer's free energy is up to 0.3 eV a cell above that of 2 of its 3 molecules, with its by-product at 0.1 Pa, so it may not fill. On Ru(0001) no rate is given for the layer's loss by heat. On HfO₂ heat removes a better-held molecule of the layer in about 10^0 s (C₁₁H₁₉O₂* + H* → Hthd, +2.1 eV). What that leaves can differ from the calculated gap. By optB88-vdW and ωB97M-V, on HfO₂ it stays.", "without the inhibitor": "By r²SCAN+rVV10, on Ru(0001) the precursor binds by 4.0 eV and stays, and is assumed to be taken up at every collision, which is an upper limit, as any barrier on its way in is left out. On HfO₂ the precursor is taken up by reacting (O–H* + Hf(NMe₂)₄ → O–Hf(NMe₂)₃* + HNMe₂), at about 10^4 s⁻¹. Its calculated uptake is within tenfold on the two by all 3 methods. It's over 1 s⁻¹ on both by all 3 methods."}}, "run_times": {"about": "Measured hours of all the calculations that this pair draws on, most of which other records share. A card is a GPU.", "programs": ["dft", "dft", "PET-MAD-S 1.6.0", "dft-python", "simple-dftd3 1.7"], "r²SCAN+rVV10": {"core_hours": 3499.6}, "rev-vdW-DF2": {"core_hours": 285.46}, "optB88-vdW": {"core_hours": 285.91}, "HSE06-D3(BJ)": {"core_hours": 174.07, "card_hours": 0.17}, "ωB97M-V": {"core_hours": 373.68, "card_hours": 0.48}, "searches, and other runs": {"core_hours": 923.84, "card_hours": 0.36}}}